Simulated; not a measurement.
{"formula": "Hf4MnGa3", "space_group": "Pmm2", "property": "plasma frequency and Fermi velocity", "method": {"name": "r²SCAN", "program": "The DFT code and BoltzTraP2 26.3.1", "known_error": "In our tests on 28 metals, its plasma frequencies missed the measured ones by 13% in the median and were mostly too high, most of all in the magnets Fe and FeSn, at 1.7 and 2.6 times the measured."}, "notes": ["BoltzTraP2 interpolated the bands from 2340 irreducible k-points. The sums over the Fermi surface are at 300 K, without spin–orbit coupling. The plasma frequency is Drude's, unscreened. All electrons are taken to have one mean free path λ, which isn't calculated. Correlations that make electrons heavier are left out.", "These are the figures of the magnetic order that is given, and can change much with that order.", "The remaining notes are on the crystal's structure and ground state.", "r²SCAN can give a metal moments that are too large, or that the real one lacks, and can choose the wrong order."], "values": {"plasma_frequency_eV": 2.88, "rms_fermi_velocity_1e5_m_per_s": 3.14, "resistivity_times_mean_free_path_1e-16_ohm_m2": 20.4, "lowest_plasma_frequency_eV": 0.85, "highest_plasma_frequency_eV": 3.55, "resistivity_times_mean_free_path_along_best_axis_1e-16_ohm_m2": 13.4, "resistivity_times_mean_free_path_along_worst_axis_1e-16_ohm_m2": 171}, "structure": {"cell": {"a": 3.739, "b": 3.864, "c": 10.182}, "sites": [["Hf", "1a", 0, 0, 0], ["Hf", "1b", 0, 0.5, 0.2982], ["Hf", "1c", 0.5, 0, 0.5026], ["Hf", "1d", 0.5, 0.5, 0.7969], ["Mn", "1a", 0, 0, 0.7285], ["Ga", "1b", 0, 0.5, 0.5708], ["Ga", "1c", 0.5, 0, 0.2291], ["Ga", "1d", 0.5, 0.5, 0.0736]], "relaxed_in": "r²SCAN", "starting_structure": "a calculated one from the Alexandria database"}, "ground_state": {"method": "r²SCAN", "program": "dft", "energy_above_hull_meV_per_atom": 71, "magnetic_order": "antiferromagnetic"}, "notes_on_the_results": {"notes": ["The plasma frequency is 3.55 eV along b, 3.40 along a and 0.85 along c, with a root mean square of 2.88. On their own k-mesh, these sums have 0.59 states per eV and atom at the Fermi level.", "The resistivity times λ is 13.4 × 10⁻¹⁶ Ω m² along b, 15.0 along a and 171 along c, with a harmonic mean of 20.4."]}, "run_times": {"this_property": ["r²SCAN single point with band energies, 13 runs (16 atoms, 308 k-points, spin-polarised): from 1.9 min (bands at 66 k-points) to 4.8 min (bands at 320 k-points) on 16 vCPUs, summing to 41 min.", "BoltzTraP2, band interpolation and Boltzmann transport, 5 runs (16 atoms): from 5 s (24 bands, 66 irreducible k-points) to 36 s (26 bands, 2,340 irreducible k-points) on 4 vCPUs (Intel Xeon), summing to 69 s.", "Together these used 11 vCPU-hours."]}}